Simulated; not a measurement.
{"formula": "RuAl5", "space_group": "I4/mcm", "property": "relaxed structure and formation energy", "method": {"name": "r²SCAN", "program": "dft", "known_error": "On alloys and other crystals with few anions or none in our tests, it missed measured formation enthalpies by 0.05 eV per atom and volumes by 1.5% on average. Its competing phases and elements may have used one too. Put on one zero, their energies agreed within 0.13 meV per atom in nine of ten, but about one magnetic run in fifty ended in another state."}, "notes": ["A learned potential took the relaxation's first steps, and DFT finished it. No distortion of lower symmetry was looked for, except any that an order of spins or orbitals brings, so the crystal may be unstable against one.", "The hull is built from a list of measured and predicted phases of these elements, in the same method. Most of those were relaxed by a learned potential and then loosely by DFT, which in a few left the potential's cell as it was.", "In our tests the cohesive energies of 22 transition metals missed by 0.4 eV per atom on average, and a compound carries its elements' errors in proportion.", "The states at the Fermi level are averaged over about 0.1 eV.", "A label such as Al1 counts that element's sites, in the structure's order.", "The formation energy is relative to hcp Ru and fcc Al.", "Our list of phases has no other structure of this formula, so none was compared."], "structure": {"cell": {"a": 6.396, "c": 9.699}, "sites": [["Ru", "4a", 0, 0, 0.25], ["Al", "4c", 0, 0, 0], ["Al", "16l", 0.1541, 0.6541, 0.1467]], "relaxed_in": "r²SCAN", "before_relaxation": {"source": "a calculated one from the Alexandria database", "space_group": "I4/mcm", "cell": {"a": 6.407, "c": 9.789}, "sites": [["Ru", "4a", 0, 0, 0.25], ["Al", "4c", 0, 0, 0], ["Al", "16l", 0.1545, 0.6545, 0.1448]]}}, "values": {"formation_energy_eV_per_atom": -0.346, "energy_above_hull_meV_per_atom": 59, "cohesive_energy_eV_per_atom": 4.39, "band_gap_eV": 0.0, "states_at_fermi_level_per_eV_per_atom": 0.42, "unenhanced_sommerfeld_coefficient_mJ_per_K2_per_mol_of_atoms": 0.99, "density_g_per_cm3": 3.95, "volume_Å3_per_atom": 16.53, "magnetic_order": "none", "dimensions_of_bonding": 3, "is_polar": false, "nearest_neighbours_Å": {"Ru–Al": 2.42}, "neighbours": {"Ru": "10 Al (2 at 2.42 and 8 at 2.62 Å)", "Al1": "2 Ru at 2.42 Å (180° apart) and 8 Al at 2.81 Å", "Al2": "2 Ru at 2.62 Å and 7 Al at 2.65 to 2.85 Å"}, "lowest_mixture_of_other_formulas": [{"formula": "Ru4Al13", "space_group": "C2/m", "share_of_atoms": 0.708, "formation_energy_eV_per_atom": -0.571, "structure_is_from": "the Materials Project"}, {"formula": "Al", "share_of_atoms": 0.292}], "energy_above_that_mixture_meV_per_atom": 59}, "notes_on_the_results": {"notes": ["The relaxed crystal is itself among the listed phases, one from Alexandria.", "No lower state came from starting with parallel or opposed spins."]}, "run_times": {"relaxation_and_ground_state": ["The learned potential PET-MAD, first guess at the structure, which DFT may not use (12 atoms): 11 s on 4 vCPUs (Intel Xeon).", "r²SCAN single point, 7 runs (12 atoms): from 6 s (200 k-points, light settings) to 15 s (200 k-points, spin-polarised, light settings) on 4 vCPUs (AMD EPYC), summing to 65 s.", "r²SCAN single point, 4 runs (24 atoms, spin-polarised, light settings): from 6 s (100 k-points) to 10 s (108 k-points) on 16 vCPUs (AMD EPYC), summing to 31 s.", "r²SCAN relaxation (12 atoms, 200 k-points, 5 steps): 7 s on 16 vCPUs (AMD EPYC).", "r²SCAN single point with band energies (12 atoms, 6×6×6 k-mesh, bands at 105 k-points): 7 s on 16 vCPUs (AMD EPYC).", "Together these used 17 vCPU-minutes."]}}